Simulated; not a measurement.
{"material": "Rh(111) on LaAlO₃(10−14) (rhombohedral perovskite structure)", "family": "metal films on oxides and halides", "design": {"metal": "Rh(111)", "substrate": "LaAlO3(10-14)"}, "interface": "Rh(111) on LaAlO₃(10−14) (rhombohedral perovskite structure)", "metal_structure": "fcc", "model": "A clean film on a clean face, at 0 K. It is strained to a common cell with at least six of its atoms to a layer, and never to a smaller one or a multiple of that, even where the two lattices match, so it usually meets the face at many different sites. The work of adhesion is the work to part them, or twice the metal's surface energy if that is less. The contact angle follows from it by the Young–Dupré equation.", "method": "r²SCAN+rVV10 with PAW at 450 eV, in the DFT code. The learned potential PET-MAD searched for the face's reconstruction and the film's placing, and DFT relaxed the lowest that it found, with the ceramic's lower half held and the film's outer layers rigid. There is no dipole correction. Each material's crystal and surface energy, and an insulator's band edges, were calculated once beforehand, and aren't among this design's timed runs.", "check_against_measurements": {"summary": "The work of adhesion was compared with published wetting, mostly read at second hand (Harding 1970, Ogino 1973, Li 1992, Gladkikh 2015, and others). Nearly all is of liquid drops, whose works were divided by 0.78, the median ratio of the liquids' measured tensions to the calculated surface energies. On 46 pairs, changes were 0.73 J/m² off, against 0.84 for predicting none, but changes of substrate alone were no better than predicting none, and Fe, Co and Ni on silica came out about 1 J/m² too low. So the least change is supported only for a change of metal. A single contact angle, fitted to all pairs, does better, at 0.60. Pairs that reacted in the laboratory were left out, though some are allowed here, such as Ti on MgO. The angle was not scored, and the height and the barrier are unchecked. Three pairs that were found later, on Y₂O₃ and BaTiO₃, were missed by 0.4 to 0.6 J/m², and leave those figures nearly as they are. Only 16 of the listed crystals were compared, so the rest are unchecked, as are films of Sb, Bi and compounds.", "properties": {"work of adhesion": {"bar": "missed, with an error in a change of 0.73 J/m² where at most 0.45 was allowed, and 73% of signs right where 80% were needed", "least_change_taken_as_resolved": "0.8 J/m²"}}, "failed": {"a work of adhesion's change between two substrates": "an error in a change of 0.68 J/m², against a bar of 0.45 and 0.60 for predicting no change"}}, "work_of_adhesion_J_per_m2": 1.44, "work_to_part_J_per_m2": 1.44, "work_to_part_before_sides_relax_J_per_m2": 1.62, "work_to_part_by_PET_MAD_J_per_m2": 1.05, "given_back_as_sides_relax_J_per_m2": {"film": 0.05, "ceramic": 0.13}, "contact_angle_degrees": 117, "metal_surface_energy_J_per_m2": 2.67, "ceramic_surface_energy_mean_of_both_faces_J_per_m2": 1.85, "first_layer_above_highest_ceramic_atom_angstrom": 1.96, "first_layer_to_nearest_ceramic_atom": {"Rh–O": {"least_angstrom": 2.02, "mean_angstrom": 2.77, "film_atoms": 20, "film_atoms_near_the_least": 6, "near_means_within_angstrom": 0.35}, "Rh–La": {"least_angstrom": 3.04, "mean_angstrom": 3.51, "film_atoms": 20, "film_atoms_near_the_least": 9, "near_means_within_angstrom": 0.35}, "Rh–Al": {"least_angstrom": 3.11, "mean_angstrom": 3.66, "film_atoms": 20, "film_atoms_near_the_least": 6, "near_means_within_angstrom": 0.35}}, "in_the_top_angstrom_of_a_cell_of_the_bare_face": "4 O and 2 La", "area_angstrom2": 121.5, "film_principal_strains": [-0.0014, -0.0213], "angle_as_laid_between_film_shortest_in_plane_bond_and_face_shortest_repeat_degrees": 25.2, "k_mesh": [3, 2, 1], "electron_barrier_with_HSE06_edges_eV": 2.09, "ceramic_HSE06_gap_on_its_mesh_eV": 5.29, "barrier_range_over_the_middle_atoms_eV": 0.28, "barrier_definition": "The bulk's HSE06 conduction edge, lined up on the electrostatic potential at the slab's middle atoms, less the slab's r²SCAN+rVV10 Fermi level. The range is the span of those atoms' line-ups. That span is between single sites of a thin, relaxed slab, and isn't the mean's error. In 173 test designs the innermost atoms alone moved the mean by at most about 0.25 eV.", "bulk_HSE06_and_r2SCAN_edges_seconds_on_16_CPUs": 36, "crystals": ["LaAlO₃ is indexed in R-3c, with a = 5.353 Å, c = 13.077 Å, as DFT relaxed it. It started from the Crystallography Open Database's entry 1521190, which PET-MAD relaxed first."], "structure_relaxed_by_PET_MAD": {"cell_angstrom": [[-9.266, 0.0, 0.0], [0.011, -13.109, 0.0], [0.0, 0.0, 29.669]], "elements": ["O", "O", "O", "O", "O", "O", "La", "La", "La", "Al", "Al", "Al", "Al", "Al", "Al", "La", "La", "La", "O", "O", "O", "O", "O", "O", "O", "O", "O", "O", "O", "O", "O", "O", "O", "O", "O", "O", "La", "La", "La", "La", "La", "La", "Al", "Al", "Al", "Al", "Al", "Al", "O", "O", "O", "O", "O", "O", "O", "O", "O", "O", "O", "O", "O", "O", "O", "O", "O", "O", "La", "La", "La", "La", "La", "La", "Al", "Al", "Al", "Al", "Al", "Al", "O", "O", "O", "O", "O", "O", "O", "O", "O", "O", "O", "O", "O", "O", "O", "O", "O", "O", "La", "La", "La", "Al", "Al", "Al", "La", "La", "La", "Al", "Al", "Al", "O", "O", "O", "O", "O", "O", "O", "O", "O", "O", "O", "O", "Rh", "Rh", "Rh", "Rh", "Rh", "Rh", "Rh", "Rh", "Rh", "Rh", "Rh", "Rh", "Rh", "Rh", "Rh", "Rh", "Rh", "Rh", "Rh", "Rh", "Rh", "Rh", "Rh", "Rh", "Rh", "Rh", "Rh", "Rh", "Rh", "Rh", "Rh", "Rh", "Rh", "Rh", "Rh", "Rh", "Rh", "Rh", "Rh", "Rh", "Rh", "Rh", "Rh", "Rh", "Rh", "Rh", "Rh", "Rh", "Rh", "Rh", "Rh", "Rh", "Rh", "Rh", "Rh", "Rh", "Rh", "Rh", "Rh", "Rh", "Rh", "Rh", "Rh", "Rh", "Rh", "Rh", "Rh", "Rh", "Rh", "Rh", "Rh", "Rh", "Rh", "Rh", "Rh", "Rh", "Rh", "Rh", "Rh", "Rh"], "positions_angstrom": [[-8.274, -7.912, 5.5], [-5.181, -12.282, 5.5], [-2.1, -3.542, 5.5], [-0.94, -11.727, 5.5], [-7.125, -2.988, 5.5], [-4.033, -7.357, 5.5], [0.005, -9.826, 6.442], [-6.18, -1.087, 6.442], [-3.088, -5.456, 6.442], [-0.106, -12.923, 6.59], [-6.291, -4.184, 6.59], [-3.198, -8.553, 6.59], [-6.032, -11.097, 6.59], [-2.95, -2.358, 6.59], [-9.124, -6.727, 6.59], [-6.166, -7.653, 6.442], [-3.074, -12.022, 6.442], [-9.259, -3.283, 6.442], [-1.509, -7.679, 6.476], [-7.683, -12.048, 6.476], [-4.602, -3.309, 6.476], [-4.646, -9.794, 6.476], [-1.564, -1.055, 6.476], [-7.738, -5.425, 6.476], [-7.026, -9.774, 7.612], [-3.945, -1.035, 7.612], [-0.852, -5.405, 7.612], [-5.375, -5.561, 7.612], [-2.282, -9.931, 7.612], [-8.467, -1.192, 7.612], [-8.512, -7.495, 8.087], [-5.419, -11.865, 8.087], [-2.338, -3.126, 8.087], [-0.627, -12.09, 8.087], [-6.812, -3.35, 8.087], [-3.719, -7.72, 8.087], [-4.611, -9.821, 9.212], [-1.53, -1.082, 9.212], [-7.704, -5.452, 9.212], [-7.697, -12.007, 9.212], [-4.616, -3.268, 9.212], [-1.523, -7.638, 9.212], [-7.697, -8.734, 9.183], [-4.604, -13.104, 9.183], [-1.523, -4.365, 9.183], [-1.524, -10.909, 9.183], [-7.71, -2.17, 9.183], [-4.617, -6.54, 9.183], [-6.096, -7.725, 9.175], [-3.004, -12.094, 9.175], [-9.189, -3.355, 9.175], [-0.04, -9.735, 9.175], [-6.226, -0.996, 9.175], [-3.133, -5.365, 9.175], [-5.511, -5.448, 10.459], [-2.418, -9.818, 10.459], [-8.604, -1.079, 10.459], [-6.965, -9.94, 10.459], [-3.884, -1.201, 10.459], [-0.791, -5.57, 10.459], [-8.339, -7.633, 10.608], [-5.246, -12.002, 10.608], [-2.165, -3.263, 10.608], [-0.699, -11.88, 10.608], [-6.884, -3.141, 10.608], [-3.792, -7.511, 10.608], [-9.224, -9.806, 11.841], [-6.156, -1.072, 11.823], [-3.074, -5.447, 11.841], [-6.148, -7.634, 11.832], [-3.049, -11.997, 11.827], [-9.245, -3.264, 11.827], [-9.226, -13.098, 11.879], [-6.153, -4.363, 11.884], [-3.041, -8.724, 11.891], [-6.144, -10.901, 11.886], [-3.07, -2.164, 11.879], [-9.253, -6.538, 11.89], [-1.446, -7.723, 11.876], [-7.621, -12.086, 11.886], [-4.546, -3.357, 11.886], [-4.651, -9.723, 11.894], [-1.583, -0.984, 11.882], [-7.77, -5.357, 11.889], [-7.031, -9.72, 13.004], [-3.967, -0.992, 12.987], [-0.884, -5.378, 13.03], [-5.361, -5.616, 12.999], [-2.236, -9.953, 13.027], [-8.437, -1.231, 12.988], [-0.596, -12.093, 13.454], [-6.804, -3.35, 13.447], [-3.682, -7.713, 13.493], [-8.505, -7.483, 13.485], [-5.401, -11.847, 13.446], [-2.335, -3.102, 13.448], [-4.546, -9.805, 14.621], [-1.516, -1.055, 14.629], [-7.747, -5.409, 14.621], [-7.592, -8.821, 14.475], [-4.54, -0.068, 14.425], [-1.491, -4.423, 14.448], [-7.652, -12.012, 14.645], [-4.611, -3.247, 14.64], [-1.486, -7.645, 14.722], [-1.539, -10.838, 14.45], [-7.759, -2.078, 14.426], [-4.692, -6.433, 14.472], [-6.096, -7.679, 14.541], [-3.009, -12.041, 14.481], [-9.205, -3.305, 14.489], [-9.219, -9.78, 14.505], [-6.178, -1.026, 14.478], [-3.139, -5.362, 14.502], [-5.608, -5.227, 15.532], [-2.332, -9.722, 15.641], [-8.597, -0.915, 15.532], [-6.706, -10.047, 15.54], [-3.722, -1.246, 15.532], [-0.736, -5.567, 15.634], [-13.087, -11.551, 17.642], [-8.468, -11.531, 17.676], [-6.119, -12.845, 17.645], [-13.053, -14.167, 17.54], [-10.739, -12.826, 17.642], [-8.431, -14.153, 17.542], [-6.099, -15.472, 17.632], [-13.019, -16.794, 17.685], [-10.725, -15.486, 17.651], [-8.39, -16.774, 17.64], [-6.059, -18.095, 17.51], [-13.017, -19.401, 17.612], [-10.697, -18.1, 17.502], [-8.396, -19.401, 17.659], [-6.103, -20.717, 17.611], [-13.064, -8.886, 17.653], [-10.736, -20.717, 17.746], [-8.463, -8.891, 17.615], [-6.156, -10.218, 17.509], [-10.778, -10.206, 17.5], [-13.887, -10.236, 19.766], [-9.259, -10.229, 19.789], [-6.9, -11.537, 19.803], [-13.839, -12.861, 19.79], [-11.538, -11.532, 19.809], [-9.216, -12.853, 19.81], [-6.913, -14.163, 19.802], [-13.836, -15.469, 19.81], [-11.54, -14.166, 19.801], [-9.201, -15.461, 19.807], [-6.875, -16.795, 19.759], [-13.842, -18.095, 19.825], [-11.496, -16.806, 19.79], [-9.202, -18.088, 19.823], [-6.893, -19.401, 19.769], [-13.839, -20.722, 19.779], [-11.53, -19.394, 19.829], [-9.191, -20.724, 19.837], [-6.909, -8.92, 19.796], [-11.545, -8.92, 19.848], [-5.369, -8.917, 21.982], [-10.002, -8.917, 21.982], [-7.684, -10.228, 21.982], [-5.366, -11.539, 21.982], [-12.317, -10.228, 21.982], [-10.0, -11.539, 21.982], [-7.682, -12.85, 21.982], [-5.364, -14.16, 21.982], [-12.315, -12.85, 21.982], [-9.997, -14.16, 21.982], [-7.68, -15.471, 21.982], [-5.362, -16.782, 21.982], [-12.313, -15.471, 21.982], [-9.995, -16.782, 21.982], [-7.678, -18.093, 21.982], [-5.36, -19.404, 21.982], [-12.311, -18.093, 21.982], [-9.993, -19.404, 21.982], [-7.675, -20.715, 21.982], [-12.308, -20.715, 21.982], [-13.088, -11.539, 24.169], [-8.455, -11.539, 24.169], [-6.138, -12.85, 24.169], [-13.086, -14.16, 24.169], [-10.771, -12.85, 24.169], [-8.453, -14.16, 24.169], [-6.135, -15.471, 24.169], [-13.084, -16.782, 24.169], [-10.768, -15.471, 24.169], [-8.451, -16.782, 24.169], [-6.133, -18.093, 24.169], [-13.082, -19.404, 24.169], [-10.766, -18.093, 24.169], [-8.449, -19.404, 24.169], [-6.131, -20.715, 24.169], [-13.091, -8.917, 24.169], [-10.764, -20.715, 24.169], [-8.458, -8.917, 24.169], [-6.14, -10.228, 24.169], [-10.773, -10.228, 24.169]]}, "structure_relaxed_by_DFT": {"cell_angstrom": [[-9.266, 0.0, 0.0], [0.011, -13.109, 0.0], [0.0, 0.0, 29.669]], "elements": ["O", "O", "O", "O", "O", "O", "La", "La", "La", "Al", "Al", "Al", "Al", "Al", "Al", "La", "La", "La", "O", "O", "O", "O", "O", "O", "O", "O", "O", "O", "O", "O", "O", "O", "O", "O", "O", "O", "La", "La", "La", "La", "La", "La", "Al", "Al", "Al", "Al", "Al", "Al", "O", "O", "O", "O", "O", "O", "O", "O", "O", "O", "O", "O", "O", "O", "O", "O", "O", "O", "La", "La", "La", "La", "La", "La", "Al", "Al", "Al", "Al", "Al", "Al", "O", "O", "O", "O", "O", "O", "O", "O", "O", "O", "O", "O", "O", "O", "O", "O", "O", "O", "La", "La", "La", "Al", "Al", "Al", "La", "La", "La", "Al", "Al", "Al", "O", "O", "O", "O", "O", "O", "O", "O", "O", "O", "O", "O", "Rh", "Rh", "Rh", "Rh", "Rh", "Rh", "Rh", "Rh", "Rh", "Rh", "Rh", "Rh", "Rh", "Rh", "Rh", "Rh", "Rh", "Rh", "Rh", "Rh", "Rh", "Rh", "Rh", "Rh", "Rh", "Rh", "Rh", "Rh", "Rh", "Rh", "Rh", "Rh", "Rh", "Rh", "Rh", "Rh", "Rh", "Rh", "Rh", "Rh", "Rh", "Rh", "Rh", "Rh", "Rh", "Rh", "Rh", "Rh", "Rh", "Rh", "Rh", "Rh", "Rh", "Rh", "Rh", "Rh", "Rh", "Rh", "Rh", "Rh", "Rh", "Rh", "Rh", "Rh", "Rh", "Rh", "Rh", "Rh", "Rh", "Rh", "Rh", "Rh", "Rh", "Rh", "Rh", "Rh", "Rh", "Rh", "Rh", "Rh"], "positions_angstrom": [[-8.274, -7.912, 5.5], [-5.181, -12.282, 5.5], [-2.1, -3.542, 5.5], [-0.94, -11.727, 5.5], [-7.125, -2.988, 5.5], [-4.033, -7.357, 5.5], [0.005, -9.826, 6.442], [-6.18, -1.087, 6.442], [-3.088, -5.456, 6.442], [-0.106, -12.923, 6.59], [-6.291, -4.184, 6.59], [-3.198, -8.553, 6.59], [-6.032, -11.097, 6.59], [-2.95, -2.358, 6.59], [-9.124, -6.727, 6.59], [-6.166, -7.653, 6.442], [-3.074, -12.022, 6.442], [-9.259, -3.283, 6.442], [-1.509, -7.679, 6.476], [-7.683, -12.048, 6.476], [-4.602, -3.309, 6.476], [-4.646, -9.794, 6.476], [-1.564, -1.055, 6.476], [-7.738, -5.425, 6.476], [-7.026, -9.774, 7.612], [-3.945, -1.035, 7.612], [-0.852, -5.405, 7.612], [-5.375, -5.561, 7.612], [-2.282, -9.931, 7.612], [-8.467, -1.192, 7.612], [-8.512, -7.495, 8.087], [-5.419, -11.865, 8.087], [-2.338, -3.126, 8.087], [-0.627, -12.09, 8.087], [-6.812, -3.35, 8.087], [-3.719, -7.72, 8.087], [-4.611, -9.821, 9.212], [-1.53, -1.082, 9.212], [-7.704, -5.452, 9.212], [-7.697, -12.007, 9.212], [-4.616, -3.268, 9.212], [-1.523, -7.638, 9.212], [-7.697, -8.734, 9.183], [-4.604, -13.104, 9.183], [-1.523, -4.365, 9.183], [-1.524, -10.909, 9.183], [-7.71, -2.17, 9.183], [-4.617, -6.54, 9.183], [-6.096, -7.725, 9.175], [-3.004, -12.094, 9.175], [-9.189, -3.355, 9.175], [-0.04, -9.735, 9.175], [-6.226, -0.996, 9.175], [-3.133, -5.365, 9.175], [-5.511, -5.448, 10.459], [-2.418, -9.818, 10.459], [-8.604, -1.079, 10.459], [-6.965, -9.94, 10.459], [-3.884, -1.201, 10.459], [-0.791, -5.57, 10.459], [-8.339, -7.633, 10.608], [-5.246, -12.002, 10.608], [-2.165, -3.263, 10.608], [-0.699, -11.88, 10.608], [-6.884, -3.141, 10.608], [-3.792, -7.511, 10.608], [-9.222, -9.807, 11.857], [-6.153, -1.071, 11.838], [-3.072, -5.449, 11.856], [-6.145, -7.632, 11.848], [-3.045, -11.999, 11.841], [-9.243, -3.256, 11.839], [-9.228, -13.094, 11.88], [-6.151, -4.357, 11.882], [-3.046, -8.722, 11.883], [-6.142, -10.9, 11.882], [-3.064, -2.161, 11.881], [-9.246, -6.534, 11.883], [-1.449, -7.716, 11.879], [-7.626, -12.078, 11.882], [-4.54, -3.354, 11.882], [-4.649, -9.724, 11.877], [-1.58, -0.982, 11.869], [-7.768, -5.351, 11.876], [-7.016, -9.706, 13.0], [-3.954, -0.98, 12.987], [-0.875, -5.375, 13.024], [-5.364, -5.608, 13.0], [-2.233, -9.938, 13.024], [-8.432, -1.22, 12.99], [-0.608, -12.087, 13.45], [-6.798, -3.343, 13.431], [-3.706, -7.712, 13.465], [-8.498, -7.48, 13.463], [-5.404, -11.846, 13.432], [-2.327, -3.098, 13.448], [-4.547, -9.809, 14.604], [-1.508, -1.052, 14.644], [-7.731, -5.413, 14.6], [-7.587, -8.823, 14.474], [-4.537, -0.063, 14.424], [-1.474, -4.425, 14.441], [-7.651, -12.011, 14.627], [-4.602, -3.236, 14.631], [-1.499, -7.622, 14.658], [-1.546, -10.816, 14.449], [-7.755, -2.073, 14.426], [-4.698, -6.422, 14.473], [-6.108, -7.66, 14.552], [-3.024, -12.013, 14.476], [-9.195, -3.303, 14.474], [-9.214, -9.777, 14.483], [-6.169, -1.026, 14.455], [-3.124, -5.376, 14.472], [-5.596, -5.207, 15.531], [-2.329, -9.69, 15.639], [-8.581, -0.914, 15.533], [-6.702, -10.044, 15.534], [-3.72, -1.23, 15.53], [-0.716, -5.563, 15.628], [-13.092, -11.563, 17.615], [-8.476, -11.544, 17.651], [-6.11, -12.858, 17.609], [-13.066, -14.182, 17.542], [-10.758, -12.844, 17.629], [-8.442, -14.156, 17.549], [-6.121, -15.483, 17.604], [-13.022, -16.802, 17.656], [-10.74, -15.494, 17.627], [-8.403, -16.78, 17.615], [-6.065, -18.104, 17.516], [-13.048, -19.417, 17.598], [-10.712, -18.109, 17.497], [-8.421, -19.414, 17.619], [-6.111, -20.722, 17.599], [-13.073, -8.902, 17.608], [-10.745, -20.719, 17.703], [-8.461, -8.906, 17.614], [-6.173, -10.229, 17.516], [-10.792, -10.215, 17.514], [-13.874, -10.242, 19.748], [-9.254, -10.232, 19.768], [-6.905, -11.549, 19.776], [-13.845, -12.867, 19.783], [-11.541, -11.539, 19.789], [-9.216, -12.863, 19.804], [-6.908, -14.169, 19.771], [-13.842, -15.479, 19.785], [-11.533, -14.174, 19.772], [-9.206, -15.47, 19.789], [-6.882, -16.8, 19.755], [-13.843, -18.1, 19.801], [-11.503, -16.81, 19.78], [-9.207, -18.094, 19.792], [-6.901, -19.407, 19.755], [-13.84, -20.73, 19.765], [-11.53, -19.401, 19.804], [-9.203, -20.725, 19.821], [-6.91, -8.927, 19.786], [-11.541, -8.927, 19.827], [-5.372, -8.924, 21.955], [-10.005, -8.924, 21.955], [-7.687, -10.235, 21.955], [-5.369, -11.546, 21.955], [-12.32, -10.235, 21.955], [-10.003, -11.546, 21.955], [-7.685, -12.856, 21.955], [-5.367, -14.167, 21.955], [-12.318, -12.856, 21.955], [-10.0, -14.167, 21.955], [-7.683, -15.478, 21.955], [-5.365, -16.789, 21.955], [-12.316, -15.478, 21.955], [-9.998, -16.789, 21.955], [-7.68, -18.1, 21.955], [-5.363, -19.411, 21.955], [-12.314, -18.1, 21.955], [-9.996, -19.411, 21.955], [-7.678, -20.722, 21.955], [-12.312, -20.722, 21.955], [-13.092, -11.546, 24.142], [-8.458, -11.546, 24.142], [-6.141, -12.856, 24.142], [-13.089, -14.167, 24.142], [-10.774, -12.856, 24.142], [-8.456, -14.167, 24.142], [-6.138, -15.478, 24.142], [-13.087, -16.789, 24.142], [-10.772, -15.478, 24.142], [-8.454, -16.789, 24.142], [-6.136, -18.1, 24.142], [-13.085, -19.411, 24.142], [-10.769, -18.1, 24.142], [-8.452, -19.411, 24.142], [-6.134, -20.722, 24.142], [-13.094, -8.924, 24.142], [-10.767, -20.722, 24.142], [-8.46, -8.924, 24.142], [-6.143, -10.235, 24.142], [-10.776, -10.235, 24.142]]}, "run_times": ["search of a film's placings with PET-MAD (200 atoms): 134 s on 16 vCPUs (AMD EPYC).", "r²SCAN+rVV10 relaxation of a slab, 5 runs (80 to 200 atoms): 57 to 512 s each on 16 vCPUs (AMD EPYC, Intel Xeon).", "r²SCAN+rVV10 levels of a slab (200 atoms): 216 s on 16 vCPUs (AMD EPYC)."]}